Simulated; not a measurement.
{"formula": "Zn4Se3S", "space_group": "R3m", "property": "elastic stiffness", "method": {"name": "r²SCAN, from the stresses under strains of about 1% with the atoms relaxed, at 0 K", "program": "dft", "known_error": "In our tests of r²SCAN on semiconductors and insulators without moments, the bulk modulus was typically 6% from the measured one (167 crystals), and the shear modulus 4%, mostly too high (57)."}, "notes": ["The constants are the independent ones, in Voigt's notation, with x along a and y in the plane of a and b.", "The first three moduli are a polycrystal's, as Hill's means of Reuss's and Voigt's bounds, and they give the sound speeds and the Debye temperature. The hydrostatic bulk modulus is a single crystal's, in the limit of zero pressure. The minimum conductivity is Cahill's estimate of what vibrations alone would carry in the same solid fully disordered, at high temperature, and isn't the crystal's.", "An elastically stable crystal can still have unstable vibrations.", "The remaining notes are on the crystal's structure and ground state.", "The gap in r²SCAN is typically 20 to 30% too narrow, by our tests."], "structure": {"cell": {"a": 3.957, "c": 38.791}, "sites": [["Zn", "3a", 0, 0, 0], ["Zn", "3a", 0, 0, 0.2482], ["Zn", "3a", 0, 0, 0.4966], ["Zn", "3a", 0, 0, 0.7448], ["Se", "3a", 0, 0, 0.3114], ["Se", "3a", 0, 0, 0.5598], ["Se", "3a", 0, 0, 0.8081], ["S", "3a", 0, 0, 0.0602]], "relaxed_in": "r²SCAN", "starting_structure": "a calculated one from the Alexandria database"}, "values": {"bulk_modulus_GPa": 68.1, "shear_modulus_GPa": 31.3, "young_modulus_GPa": 81.3, "poisson_ratio": 0.3, "elastically_stable": true, "elastic_constants_GPa": {"C11": 117, "C12": 46.9, "C13": 39.3, "C33": 127, "C44": 27.2, "C14": 11.2}, "density_g_per_cm3": 5.02, "hydrostatic_bulk_modulus_GPa": 68.1, "bulk_modulus_bounds_GPa": [68.1, 68.1], "shear_modulus_bounds_GPa": [28.9, 33.7], "universal_anisotropy_index": 0.83, "bulk_over_shear_modulus": 2.18, "young_moduli_along_x_y_z_GPa": [85.2, 85.2, 108], "linear_compressibilities_along_x_y_z_per_TPa": [4.93, 4.93, 4.84], "longitudinal_sound_speed_km_per_s": 4.67, "transverse_sound_speed_km_per_s": 2.49, "mean_sound_speed_km_per_s": 2.79, "debye_temperature_K": 296, "minimum_lattice_thermal_conductivity_W_per_m_K": 0.69}, "ground_state": {"method": "r²SCAN", "program": "dft", "energy_above_hull_meV_per_atom": 9, "magnetic_order": "none"}, "run_times": {"this_property": ["r²SCAN relaxation in a fixed cell for the elastic constants, 4 runs (8 atoms, 121 k-points, 4 steps): 18 to 64 s each on 4 vCPUs, summing to 2.4 min."]}}